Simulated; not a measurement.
{"formula": "BaFe2IrO6(O2)", "space_group": "C2/m", "property": "magnetic moments under pressure", "method": {"name": "r²SCAN+U (U = 2.5 eV on Fe), from cells of slightly less and more volume with the shape and atoms relaxed, at 0 K", "program": "dft", "known_error": "In our tests of r²SCAN on three strongly magnetic metals, the net moment's fall with pressure was within 12% of the measured one in two of them, but three times too small in YFe₂, and in 29 crystals whose d ln m/d ln V was 1 or more, another meta-GGA found no magnetic order in half, and typically differed by a factor of two in the rest."}, "notes": ["The remaining notes are on the crystal's structure and ground state.", "The ground state's two gaps alone don't show whether spin–orbit coupling has inverted the bands.", "The magnetic orders were compared without spin–orbit coupling, which is strong on Ir, and can change which is lowest.", "r²SCAN+U can choose the wrong magnetic order, or give one to a crystal that really has none."], "caution": "Some of these results are doubtful; see the notes after them.", "values": {"log_moment_slope_with_log_volume": 0.28, "hydrostatic_bulk_modulus_GPa": 105}, "structure": {"cell": {"a": 6.614, "b": 6.36, "c": 7.417, "beta": 91.72}, "sites": [["Ba", "2a", 0, 0, 0], ["Fe", "4i", 0.4813, 0, 0.6893], ["Ir", "2c", 0, 0, 0.5], ["O", "4i", 0.2901, 0, 0.4925], ["O", "4i", 0.4043, 0, 0.9486], ["O", "8j", 0.0147, 0.203, 0.6918]], "relaxed_in": "r²SCAN+U (U = 2.5 eV on Fe)", "starting_structure": "a calculated one from the Alexandria database"}, "ground_state": {"method": "r²SCAN+U", "program": "dft", "energy_above_hull_meV_per_atom": 153, "magnetic_order": "antiferromagnetic"}, "notes_on_the_results": {"notes": ["With 2% less and more volume (steps of 0.02 in ln V), and the shape and atoms relaxed, in the same magnetic order, the pressure changes by +2.11 and −2.09 GPa, which is a bulk modulus of 105 GPa. Each 1% of volume changes a by 0.30%, b by 0.31% and c by 0.36%, and the angles too.", "The integral of the spin density's size, which is 0.88 μB per atom, changes by −0.52% when squeezed and by +0.59% when stretched, so d ln m/d ln V is 0.28.", "In this method a strain lowers the structure's energy, so it is mechanically unstable, and these results are for it with its symmetry kept.", "Spin–orbit coupling may invert the bands, and these values, which leave it out, could then be far off.", "The remaining notes are on the crystal's structure and ground state.", "The crystal comes out as a metal with its U, which suits insulators: a U favours moments, and an order of charges or orbitals that would open a gap can be missed."]}, "run_times": {"this_property": ["r²SCAN+U relaxation in a fixed cell, 9 runs (24 atoms, 288 k-points, spin-polarised): from 55 s (1 step) to 3.1 min (5 steps) on 16 vCPUs (AMD EPYC), summing to 18 min."]}}